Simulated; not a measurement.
{"formula": "C14H8ClCuN4", "space_group": "P2/c", "property": "refractive index and optical absorption", "method": {"name": "r²SCAN+rVV10 by independent particles, moved to HSE06's gap, without excitons, local fields, phonons or spin–orbit coupling", "program": "dft", "known_error": "In our tests on 54 crystals with direct gaps over 1.2 eV, it missed the refractive index measured below the gap by 3% on average, while Abbe numbers were about a quarter too high, and absorption near the edge was often only half the measured."}, "notes": ["The onsets share the error of HSE06's gap. In our tests on 80 compounds of Cu or Ag, HSE06 missed the measured gap by 0.35 eV on average, and was usually too narrow.", "The remaining notes are on the crystal's structure and ground state.", "r²SCAN binds monovalent Cu in halides too weakly against divalent Cu and the metal, by 0.3 to 0.5 eV for each Cu atom in our tests against measurement. So it makes the real CuCl, CuBr and CuI unstable, and halides with less Cu too stable.", "r²SCAN+rVV10 puts Cu's and Ag's filled d levels too high, so such a compound's gap is typically 0.6 to 1.1 eV too narrow, and can close."], "caution": "Some of these results are doubtful; see the notes after them.", "values": {"refractive_index_at_long_wavelengths": 2.04, "electronic_permittivity": 4.26, "refractive_index_at_589_nm": 2.27, "refractive_index_at_589_nm_by_polarisation": {"at 29° from a": 1.65, "at 26° from c": 2.35, "along b": 2.8}, "birefringence_at_long_wavelengths": 0.678, "birefringence_at_589_nm": 1.154, "abbe_number": null, "onset_of_direct_absorption_at_1_per_μm_eV": 1.83, "onset_above_band_gap_eV": 0.37, "onset_of_direct_absorption_at_10_per_μm_eV": 1.91, "direct_absorption_at_589_nm_per_μm": 4.3, "efficiency_of_an_ideal_solar_cell_0.5_μm_thick_by_direct_absorption_percent": 19.0}, "structure": {"cell": {"a": 3.651, "b": 12.042, "c": 12.804, "beta": 93.16}, "sites": [["Cu", "2e", 0, 0.0066, 0.25], ["C", "4g", 0.0661, 0.2337, 0.198], ["C", "4g", 0.0776, 0.4379, 0.2006], ["C", "4g", 0.0795, 0.3737, 0.7015], ["C", "4g", 0.1484, 0.334, 0.1483], ["C", "4g", 0.2344, 0.131, 0.0571], ["C", "4g", 0.2889, 0.329, 0.0488], ["C", "4g", 0.3324, 0.2261, 0.0034], ["N", "4g", 0.1029, 0.1333, 0.1521], ["N", "4g", 0.1574, 0.4665, 0.6525], ["H", "4g", 0.1426, 0.2954, 0.6646], ["H", "4g", 0.2601, 0.0496, 0.022], ["H", "4g", 0.3571, 0.4049, 0.0088], ["H", "4g", 0.4339, 0.2167, 0.9259], ["Cl", "2f", 0.5, 0.8934, 0.25]], "relaxed_in": "r²SCAN+rVV10", "starting_structure": "a measured one from the Crystallography Open Database"}, "ground_state": {"method": "r²SCAN+rVV10", "program": "dft", "energy_above_hull_meV_per_atom": 221, "magnetic_order": "none"}, "notes_on_the_results": {"notes": ["Every transition is moved up by 1.03 eV, which makes the least direct gap 1.82 eV, as in HSE06. The band gap in HSE06 is 1.46 eV, and without phonons nothing is absorbed between the two.", "The transition across r²SCAN+rVV10's least direct gap, at Γ, is weak: its Kane energy 2|p|²/m is 0.05 eV, as a mean over polarisations. That is summed over the 2 transitions within about 0.03 eV of the lowest. The first transition at that point whose mean Kane energy is 1 eV or more lies 2.34 eV higher. But absorption is strong just above that gap, so the transition across the least direct gap doesn't describe the edge.", "The polarisations' onsets lie close together: their spread, from where one reaches 1 per μm to where all do, is 0.05 eV.", "Up to 9 eV, the mean ε₂, smoothed, has 6 peaks, of which the lowest in energy and the most prominent are 1.1 at 1.9 eV, 1.5 at 2.7 eV, 11 at 4.9 eV and 3.0 at 7.2 eV.", "Light of 589 nm lies above the direct gap, so the index there is the real part of a complex one, which we haven't tested and which can change fast with the wavelength. The mean index doesn't rise from 656 nm to 486, where it is 2.48 and 2.20, so it has no Abbe number.", "The mean indices, the absorption, its onsets and the efficiency are from n and k averaged over the three principal polarisations, whose permittivities are the eigenvalues of the complex tensor. The electronic permittivity is the mean of those eigenvalues in the static limit, and so needn't be the mean index squared. At 589 nm the three polarisations have indices of 1.65, 2.35 and 2.80, and coefficients 4πk/λ of 0.58, 3.9 and 8.6 per μm. Where the polarisations differ much, a real film or powder can be far from their mean, depending on its grains' size and orientation.", "Sunlight (AM1.5G) offers 30.5 mA/cm² above the band gap of 1.46 eV, of which a film 500 nm thick on a mirror, with no reflection at its front, absorbs 18.0 by direct transitions. With only the radiative loss of a perfect absorber with that gap, a film's efficiency would be 19.0%. With so indirect a gap a real film also absorbs with a phonon's help, as silicon does, and could be far more efficient. That is as uncertain as the absorption near the edge.", "The shift exceeds the gap that it corrects, so the strength of the absorption near the edge is uncertain. Local fields would lower the index and the absorption most for light polarised perpendicular to its chains.", "The remaining notes are on the crystal's structure and ground state.", "Its volume ends 5% smaller than in the measured structure from which it began. The calculation leaves out thermal and zero-point expansion."]}, "run_times": {"this_property": ["HSE06 single point with band energies (56 atoms, 32 k-points, bands at 6 k-points): 79 s on 32 vCPUs (AMD EPYC).", "r²SCAN+rVV10 single point with independent-particle optics, 2 runs (56 atoms, 56 k-points): 37 s (1 k-point for the optics, 67 empty bands) and 11 min (136 empty bands) on 16 vCPUs (AMD EPYC).", "Together these used 3.9 vCPU-hours."]}}